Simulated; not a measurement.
{"formula": "HgSe", "space_group": "P4_2/mnm", "property": "optical response and colour of a metal", "method": {"name": "r²SCAN+rVV10", "program": "dft", "known_error": "In our tests on 21 metals, its reflectance near 633 nm missed the measured one by 4 percentage points in the median, but by 19 to 28 in copper, TiN and AuAl₂, and in an earlier test by 38 in VN."}, "notes": ["The spectrum is that of independent particles, without local fields or spin–orbit coupling. The free electrons' damping isn't calculated, but taken as 0.1 eV. The transitions between bands are smeared by 0.1 eV, and their lifetimes, which would smooth peaks and dips, are left out.", "A reflectance is a flat surface's at normal incidence, and the colour is that of its mirror reflection in daylight. They and ε are means over polarisations. The film is free-standing and has that mean ε, and the sunlight is AM1.5G. The sphere is far smaller than the wavelength, and a value for a range is a mean over photon energy."], "caution": "Some of these results are doubtful; see the notes after them.", "values": {"unscreened_plasma_energy_of_free_electrons_eV": null, "polarisation_of_plasmon_and_onset": "none, as they are those of the mean ε", "lowest_plasmon_eV": null, "interband_onset_eV": null, "reflectance_percent": {"450 nm": 30, "550 nm": 30, "633 nm": 28, "650 nm": 28}, "permittivity_at_633_nm": {"ε1": 9.3, "ε2": 4.0}, "interband_ε2": {"0.5 eV": 4.3, "0.75 eV": 4.0, "1 eV": 3.7, "1.25 eV": 3.5, "1.5 eV": 3.5, "2 eV": 4.1, "3 eV": 6.8, "5 eV": 4.4}, "colour_CIELAB": {"L*": 61, "a*": -2, "b*": -1, "C*": 2}, "sunlight_absorbed_by_an_opaque_piece_percent": 72, "daylight_through_a_10_nm_film_percent": 54, "width_of_hyperbolic_range_eV": 0.0, "absorption_of_a_small_sphere_in_water_um2_per_um3": {"400 to 700 nm": 8.3, "700 to 1350 nm": 3.1}, "mean_interband_ε2_from_800_to_2500_nm": 3.7}, "structure": {"cell": {"a": 7.472, "c": 4.374}, "sites": [["Hg", "4f", 0.1845, 0.1845, 0], ["Se", "4g", 0.1796, 0.8204, 0]], "relaxed_in": "r²SCAN+rVV10", "starting_structure": "a calculated one from the Alexandria database"}, "ground_state": {"method": "r²SCAN+rVV10", "program": "dft", "energy_above_hull_meV_per_atom": 71, "magnetic_order": "none"}, "notes_on_the_results": {"notes": ["In this method it is a semimetal, whose few free carriers depend on how the Fermi level is smeared. Their plasma energy comes out about 0.2 eV (0.2 across c and 0.3 along c), which is too rough to count as a value, and the plasmon gets none either.", "Up to 8 eV, the mean ε₂ of the transitions between bands has local peaks of 10 at 3.4 eV, 7.7 at 4.5 eV and 8.0 at 7.0 eV. It is already over 1 at 0.3 eV, the lowest energy that is looked at, so no onset is given.", "At 633 nm, depending on the polarisation, it reflects 27% across c and 30% along c, a contrast of 3 points.", "Between 0.5 and 5 eV, a small sphere of it in water absorbs with its most prominent peak at 4.96 eV, where its cross-section for each volume is 56 μm² per μm³ and ε is −0.09 + 4.3i for the polarisation that absorbs most. The sphere's plasmon needs ε₁ near −3.5 and a small ε₂.", "From 4.50 eV to 4.98 eV, ε₁ is negative for one polarisation and positive for another. But to count as hyperbolic it has to be larger in size than ε₂ in both, and no such range is 0.05 eV wide. Within that stretch it comes nearest at 4.64 eV, where ε is 2.4 + 5.2i across c and −2.3 + 7.3i along c.", "The remaining notes are on the crystal's structure and ground state.", "The crystal lies 71 meV per atom above another structure of this formula, one from the Materials Project in space group P3_221.", "Another structure of this formula, a measured one (COD 9000047) in space group F-43m, lies 46 meV per atom below the crystal.", "The ground state's bands, in r²SCAN+rVV10, touch or overlap only slightly, and that functional can close a real gap."]}, "run_times": {"this_property": ["r²SCAN+rVV10 single point with independent-particle optics (8 atoms, 128 k-points, 138 bands, k·p interpolation between the k-points): 1.8 min on 4 vCPUs (Intel Xeon)."]}}